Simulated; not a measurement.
{"formula": "Cu2Al2TeSe3", "space_group": "C2", "property": "spin–orbit splittings at the band edges", "method": {"name": "r²SCAN with spin–orbit coupling", "program": "dft", "known_error": "In our tests on 11 semiconductors with no atom heavier than tellurium, r²SCAN's split-off energies were typically 5% under the measured ones (in Carrier and Wei, arXiv:cond-mat/0403409), while its gaps are usually too narrow, and its spin splittings have had only one test against measurement (Sakano et al., arXiv:1205.3005)."}, "notes": ["The bands, and so the gap, were made self-consistent with spin–orbit coupling, with no atom moved.", "The remaining notes are on the crystal's structure and ground state.", "r²SCAN puts Cu's and Ag's filled d levels too high, so such a compound's gap is typically 0.6 to 1.1 eV too narrow, and can close."], "values": {"r²SCAN_gap_without_the_coupling_eV": 1.38, "r²SCAN_gap_with_the_coupling_eV": 1.34, "valence_top_at": "Γ", "conduction_bottom_at": "Γ", "valence_split_off_energy_eV": 0.19, "valence_spin_splitting_meV": 3, "valence_spin_splitting_coefficient_α_eV_Å": 0.17, "conduction_spin_splitting_meV": 1, "conduction_spin_splitting_coefficient_α_eV_Å": 0.1}, "structure": {"cell": {"a": 12.588, "b": 5.706, "c": 5.711, "beta": 116.32}, "sites": [["Cu", "4c", 0.131, 0, 0.8682], ["Al", "4c", 0.1294, 0.5246, 0.3908], ["Te", "2a", 0, 0.2562, 0], ["Se", "2b", 0, 0.7639, 0.5], ["Se", "4c", 0.2499, 0.2649, 0.746]], "relaxed_in": "r²SCAN", "starting_structure": "a calculated one from the Open Quantum Materials Database"}, "ground_state": {"method": "r²SCAN", "program": "dft", "energy_above_hull_meV_per_atom": 16, "magnetic_order": "none"}, "notes_on_the_results": {"notes": ["Without the coupling, the valence edge at Γ has three levels within 176 meV. With it, the second pair of levels there lies 101 meV lower than the first, and the third 280 meV lower. That fits one threefold level which the crystal field has split, with a split-off energy of 194 meV, though the levels' orbitals weren't examined.", "Without the coupling, the conduction edge isn't a threefold level that lies clear of the other bands, so it gets no split-off energy.", "Spins at the valence edge: the band's two branches lie 3.4 meV apart. The edge lies 0.011 Å⁻¹ from Γ, where time reversal makes them meet, and under 1 meV higher than the band there. Near Γ they part by 2αk, with a linear coefficient α of 0.17 eV Å roughly along [1 0 3], 0.13 along [0 1 0], and next to nothing at right angles to both. The spins mix Rashba's pattern with Dresselhaus's. Their component along any one axis makes up at most 71% of their squared length, with each direction of k weighted by its splitting squared. By the same measure, Rashba's pattern makes up 15%. But the spin–orbit field that splits the branches keeps less to one axis than the spins do, since they follow it more fully along some axes than along others. The field's share, which is the largest α² over the sum of α² along α's three principal axes, is 63%, and counts as the overall share.", "Spins at the conduction edge: the band's two branches lie within 1 meV of each other. Near Γ they part by 2αk, with a linear coefficient α of 0.10 eV Å along [1 0 2], 0.06 along [1 0 −3], and next to nothing at right angles to both. The spins mix Rashba's pattern with a radial one. Their component along any one axis makes up at most 68% of their squared length, with each direction of k weighted by its splitting squared. By the same measure, Rashba's pattern makes up 83%."]}, "run_times": {"this_property": ["r²SCAN+SOC single point with band energies (8 atoms, 48 k-points, with a search for the band edges over many further k-points): 75 s on 16 vCPUs (AMD EPYC)."]}}